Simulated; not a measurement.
{"formula": "IrF4", "space_group": "P2_12_12_1", "property": "band gap", "method": {"name": "HSE06, without phonons or spin–orbit coupling", "program": "The DFT code (and the DFT code for the ground state's spin–orbit coupling)", "known_error": "In our one test on a magnet of a 4d or 5d metal HSE06's gap was about 2 eV wider than the measured one, and in 44 magnetic insulators of 3d metals it missed by 0.7 eV on average."}, "notes": ["HSE06's band edges were sought on its k-mesh, at points where the ground state's bands lie at or near their edges, and where its own levels pointed to a narrower gap. So a place that symmetry doesn't fix is usually taken from those bands, and is only rough.", "Spin–orbit coupling, which is left out, may change this gap.", "An atomic sphere holds only a third to three quarters of a 4d or 5d ion's spin.", "Coordinates of k are in the reciprocal axes of the conventional cell.", "The remaining notes are on the crystal's structure and ground state.", "The magnetic orders were compared without spin–orbit coupling, which is strong on Ir, and can change which is lowest.", "r²SCAN can choose the wrong magnetic order, or give one to a crystal that really has none."], "caution": "The crystal's structure or ground state is in some doubt; see the notes after the results.", "structure": {"cell": {"a": 4.98, "b": 5.502, "c": 9.152}, "sites": [["Ir", "4a", 0.1624, 0.1284, 0.1216], ["F", "4a", 0.0319, 0.8622, 0.7376], ["F", "4a", 0.0278, 0.8362, 0.2305], ["F", "4a", 0.1804, 0.0844, 0.49], ["F", "4a", 0.1784, 0.6104, 0.4982]], "relaxed_in": "r²SCAN", "starting_structure": "a calculated one from the Open Quantum Materials Database"}, "values": {"band_gap_eV": 2.2, "gap_type": "direct", "valence_top_at": "near k = (0.34, 0, 0)", "conduction_bottom_at": "near k = (0.34, 0, 0)", "least_direct_gap_eV": 2.2, "band_gap_with_spin_orbit_eV": null, "sizes_of_the_largest_moments_within_atomic_spheres_μB": {"Ir": 0.48}}, "ground_state": {"method": "r²SCAN", "program": "The DFT code, and the DFT code for spin–orbit coupling, in r²SCAN's locally collinear form", "energy_above_hull_meV_per_atom": 19, "band_gap_eV": 0.63, "band_gap_with_spin_orbit_eV": 0.59, "magnetic_order": "ferromagnetic"}, "notes_on_the_results": {"notes": ["Both edges belong to the minority spin.", "HSE06 with spin–orbit coupling isn't set up here for magnets. The change that the coupling makes in r²SCAN would leave a gap of 2.16 eV, but what it does to this partly filled shell there needn't hold in HSE06.", "The remaining notes are on the crystal's structure and ground state.", "Another structure of this formula, one from the Materials Project in space group Fdd2, lies 19 meV per atom below the crystal.", "The two runs' gaps are 0.61 eV with the coupling and 0.65 eV without it, and the gap that is given adds that change to the ground state's own. With the coupling, single spins ended up to 24° from their starting order and axis, so its changes include that.", "With spin–orbit coupling, Ir's spin density can point many ways within each atom, and r²SCAN has no unique form for that. The run with it takes the locally collinear form, which follows the spin's direction at each point. The gap and Ir's spin can depend strongly on that choice, and on the code. The projected form, which is the DFT code's default and takes only the spin along one axis, tends to give narrower gaps, and the multicollinear form wider ones. None is known to be the most accurate."]}, "run_times": {"this_property": ["HSE06 single point with band energies (20 atoms, 32 k-points, bands at 4 k-points, spin-polarised): 83 s on 16 vCPUs (AMD EPYC)."]}}